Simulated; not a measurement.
{"formula": "ZnO", "crystal": "ZnO", "space_group": "P6_3mc", "property": "how much a point defect lowers the lattice thermal conductivity", "of": {"defect": "Mo on Zn's site", "site": "2b (0.3333, 0.6667, -0.0003)", "charge": 4, "unpaired_electrons": 0, "guest's_distance_from_that_site_in_r²SCAN_Å": 0.04, "masses_amu": {"Mo": 96.0, "Zn": 65.4}, "1e20_per_cm3_as_percent_of_the_atoms": 0.12}, "series": ["Defects on Zn's site in ZnO, at a charge of +4, as scatterers of heat", "Mo on Zn's site in ZnO, at each charge, as a scatterer of heat", "Mo on Zn's site in different crystals, at a charge of +4, as a scatterer of heat"], "method": {"programs": "VASP 6.6.1 for the forces, phono3py 4.13 for three-phonon scattering and the Boltzmann equation, FourPhonon 1.3 for four-phonon scattering, and our own scripts for the sum over the three lowest branches, isotope scattering (by Tamura's formula), relaxations, force constants and T-matrix", "steps": ["The defect's spin and starting structure were taken from a separate search of ours in VASP, among several structures. By that search's energies in r²SCAN, set against HSE06's band edges, this is its stable charge for Fermi levels from 0 to 0.48 eV above the valence-band top, in a gap of 2.54 eV.", "It was relaxed in r²SCAN in supercells of 72 and 192 sites, and from r²SCAN's structure in HSE06 and in PBEsol in 72, each at that method's own lattice constants, in a uniform background charge. Since one k-point can distort a defect in the small supercell, r²SCAN relaxed it there with 3 symmetric ones, and the force that one alone then leaves was taken out of the other two methods' relaxations. Its distances and stretching constants are given for the large supercell in r²SCAN, and for the small one in the other two.", "In each of those, force constants were calculated for the guest and its first neighbours, and for any far-moved or spin-bearing atoms and their neighbours, by moves of ±0.02 Å, with symmetry used for equivalent atoms. In r²SCAN's small supercell that was done for the nearest 18 atoms, out to about the second neighbours, and every method takes the outer ones' part from there. HSE06 and PBEsol take the change from the small supercell to the large one from r²SCAN. Further out, to about 9 Å, the change in the force constants comes from the defect's strain and the pure crystal's third-order constants.", "Each phonon's rate of scattering is the T-matrix's, which holds to all orders for one defect in an endless crystal (after Mingo and others, 2010). It's averaged over the defect's orientations, multiplied by the concentration, and added to the phonon's other rates. A rate that is given for a frequency is a weighted mean over the phonons within about 12% of it, each scaled to it as the fourth power (or within about 20% and as the square, for the pure crystal's). So near a sharp resonance it can be far from the rate at that very frequency. Mass and bonds interfere, so their separate parts don't add up to the whole. A resonance here is a frequency at which one scattering channel's phase shift rises through an odd multiple of π/2, where that channel scatters as strongly as it can. It may be sharp or very broad, and is counted only if the shift goes on by at least 0.1π before it falls back. The shifts are found with the crystal's spectrum smoothed over about 0.2% of its highest frequency, so a resonance that needs a sharper feature of that spectrum, such as a flat band's edge, isn't counted. In 200 tests on coarser grids of frequencies and wavevectors, 96% gave the same result within 3%. In the others the lowest resonance moved by up to 60%, or was found on only one grid.", "The pure crystal was relaxed in each method, at 0 K and with no thermal expansion. HSE06's was relaxed in r²SCAN with the hybrid's change in the forces and stress added, as found in a supercell of 72 atoms.", "Its harmonic force constants come from moving each atom by ±0.02 Å, in r²SCAN in a supercell of 192 atoms. HSE06's and PBEsol's are those, plus the method's own difference from r²SCAN in 72 atoms. Each supercell has one k-point, away from Γ, and a cutoff of 420 eV. The dipoles' long-range part has VASP's Born charges in PBEsol, and the electronic permittivity in r²SCAN from our DFT code. It's multiplied by 1.09 in HSE06 and 0.88 in PBEsol, as fitted to their distant force constants.", "Its third- and fourth-order constants were fitted to the forces in small, randomly shaken supercells, in r²SCAN and in PBEsol. HSE06 has no fit of its own. It takes r²SCAN's, with the third order multiplied by 0.94, the ratio of the two methods' cubic forces in one shaken supercell.", "The conductivity is the lattice's alone, with three-phonon, four-phonon and natural isotope scattering, and is a mean over directions unless one is named. Relaxation times were summed over a mesh of 10,625 wavevectors, except in the three lowest branches, which our own script summed over 6,000 distinct ones that crowd towards Γ. There the three- and four-phonon rates are interpolated, with the three-phonon ones near Γ calculated on meshes two and four times as fine. For longer waves than were calculated, both are taken to fall as the square of the frequency. What the full solution of the Boltzmann equation adds to the relaxation times' result was taken from a mesh of 2,025 wavevectors, and the tunnelling between branches was added."], "known_error": "This method missed our pass mark against measurements at 300 K. For 11 impurities that give few free carriers, r²SCAN's added thermal resistivity is typically off by a factor of 1.6, either way, where the mark was 1.5. The worst three are off by 2.5 to 3, and the conductivity itself typically by 22%. Of 21 pairs of their samples that differ clearly, 15 are in the right order. A twelfth impurity gave no result. No oxide is in that check. It's much worse for dopants that give free carriers. For five in Si, 3C-SiC and GaN, the measured added resistivity is typically four times r²SCAN's, and can be far more, probably because the carriers' own scattering is left out. So these values aren't those of a crystal with that many free carriers. The change in the force constants is cut off beyond the nearest atoms, in every method alike. Against r²SCAN's own forces for a frozen sound wave, on ten dopants, that put the bonds' part of the scattering off by about 10% in the middle of the acoustic band, and by a typical factor of 1.5 (2.7 at worst) at the lowest frequencies tested, either way. Against published calculations of 12 defects, r²SCAN's added resistivity is within 40% for nine. For three shallow dopants it's about two to four times smaller than theirs, which we haven't explained."}, "results": {"r²SCAN": {"mean_conductivity_at_300_K_without_free_carriers_W_per_m_K": {"pure": 45.6, "1e17 per cm³": 45.3, "1e18 per cm³": 43.2, "1e19 per cm³": 33.3, "1e20 per cm³": 16.1, "1e21 per cm³": 5.12}, "defects_per_cm3_that_lower_it_by": {"a tenth": 2.2e+18, "half": 4.1e+19}, "with_1e20_defects_per_cm3": {"fall_at_300_K_percent": 65, "added_thermal_resistivity_at_300_K_m_K_per_kW": 40, "conductivity_at_300_K_with_part_of_the_scattering_W_per_m_K": {"the change of mass alone": 42.4, "the change of the bonds alone": 16.2}, "other_conductivities_W_per_m_K": {"across c, at 300 K": {"pure": 44.1, "with_defects": 15.7}, "along c, at 300 K": {"pure": 48.6, "with_defects": 16.9}, "at 200 K": {"pure": 77.9, "with_defects": 20.7}, "at 400 K": {"pure": 31.5, "with_defects": 13.3}, "at 600 K": {"pure": 18.9, "with_defects": 9.83}, "with boundaries that limit free paths to 20 nm, at 300 K": {"pure": 11.0, "with_defects": 6.79}, "with boundaries that limit free paths to 100 nm, at 300 K": {"pure": 22.2, "with_defects": 9.77}, "with boundaries that limit free paths to 1000 nm, at 300 K": {"pure": 36.3, "with_defects": 12.8}}, "below_which_half_of_the_heat_is_carried_by_relaxation_times_at_300_K": {"frequency_THz": {"pure": 2.4}, "free_path_nm": {"pure": 98}}, "mean_scattering_rates_of_phonons_at_300_K_per_ns": {"1.5 THz": {"by_their_mass_alone": 0.26, "in_the_pure_crystal": 14}, "2 THz": {"by_the_defects": 230, "by_their_mass_alone": 1.2, "by_their_bonds_alone": 230, "in_the_pure_crystal": 22}, "3 THz": {"by_their_mass_alone": 11, "in_the_pure_crystal": 72}, "4 THz": {"by_their_mass_alone": 9.2}}}, "lowest_resonance": {"frequency_THz": 1.7}, "the_guest's_neighbours": [{"to": "4 O", "distance_Å": 1.79, "stretching_constant_eV_per_Å2": 28.6}], "Zn's_neighbours_in_the_pure_crystal": [{"to": "3 O", "distance_Å": 1.97, "stretching_constant_eV_per_Å2": 6.0}, {"to": "1 O", "distance_Å": 1.98, "stretching_constant_eV_per_Å2": 5.6}], "principal_stiffnesses_against_moving_that_atom_alone_eV_per_Å2": {"Mo": [48.6, 54.3, 54.3], "Zn in the pure crystal": [10.8, 11.5, 11.5]}}, "HSE06": {"mean_conductivity_at_300_K_without_free_carriers_W_per_m_K": {"pure": 51.5, "1e17 per cm³": 51.1, "1e18 per cm³": 48.3, "1e19 per cm³": 36.3, "1e20 per cm³": 17.4, "1e21 per cm³": 5.78}, "defects_per_cm3_that_lower_it_by": {"a tenth": 1.8e+18, "half": 3.5e+19}, "with_1e20_defects_per_cm3": {"fall_at_300_K_percent": 66, "added_thermal_resistivity_at_300_K_m_K_per_kW": 38, "conductivity_at_300_K_with_part_of_the_scattering_W_per_m_K": {"the change of mass alone": 47.9, "the change of the bonds alone": 17.5}, "other_conductivities_W_per_m_K": {"across c, at 300 K": {"pure": 50.4, "with_defects": 17.3}, "along c, at 300 K": {"pure": 53.7, "with_defects": 17.7}, "at 200 K": {"pure": 88.8, "with_defects": 22.8}, "at 400 K": {"pure": 35.4, "with_defects": 14.3}, "at 600 K": {"pure": 21.1, "with_defects": 10.5}, "with boundaries that limit free paths to 20 nm, at 300 K": {"pure": 11.0, "with_defects": 6.8}, "with boundaries that limit free paths to 100 nm, at 300 K": {"pure": 22.6, "with_defects": 9.73}, "with boundaries that limit free paths to 1000 nm, at 300 K": {"pure": 39.1, "with_defects": 12.9}}, "below_which_half_of_the_heat_is_carried_by_relaxation_times_at_300_K": {"frequency_THz": {"pure": 2.3}, "free_path_nm": {"pure": 140}}, "mean_scattering_rates_of_phonons_at_300_K_per_ns": {"1.5 THz": {"by_their_mass_alone": 0.23, "in_the_pure_crystal": 11}, "2 THz": {"by_the_defects": 200, "by_their_mass_alone": 0.97, "by_their_bonds_alone": 200, "in_the_pure_crystal": 18}, "3 THz": {"by_their_mass_alone": 13, "in_the_pure_crystal": 66}, "4 THz": {"by_their_mass_alone": 11, "in_the_pure_crystal": 130}}}, "lowest_resonance": {"frequency_THz": 1.3}, "the_guest's_neighbours": [{"to": "1 O", "distance_Å": 1.76, "stretching_constant_eV_per_Å2": 32.0}, {"to": "3 O", "distance_Å": 1.77, "stretching_constant_eV_per_Å2": 30.0}], "Zn's_neighbours_in_the_pure_crystal": [{"to": "3 O", "distance_Å": 1.98, "stretching_constant_eV_per_Å2": 5.6}, {"to": "1 O", "distance_Å": 1.99, "stretching_constant_eV_per_Å2": 5.2}], "principal_stiffnesses_against_moving_that_atom_alone_eV_per_Å2": {"Mo": [53.4, 59.0, 59.0], "Zn in the pure crystal": [10.6, 11.4, 11.4]}}, "PBEsol": {"mean_conductivity_at_300_K_without_free_carriers_W_per_m_K": {"pure": 44.0, "1e17 per cm³": 43.6, "1e18 per cm³": 41.4, "1e19 per cm³": 31.9, "1e20 per cm³": 15.6, "1e21 per cm³": 5.06}, "defects_per_cm3_that_lower_it_by": {"a tenth": 2e+18, "half": 4.1e+19}, "with_1e20_defects_per_cm3": {"fall_at_300_K_percent": 64, "added_thermal_resistivity_at_300_K_m_K_per_kW": 41, "conductivity_at_300_K_with_part_of_the_scattering_W_per_m_K": {"the change of mass alone": 40.9, "the change of the bonds alone": 15.7}, "other_conductivities_W_per_m_K": {"across c, at 300 K": {"pure": 42.8, "with_defects": 15.3}, "along c, at 300 K": {"pure": 46.3, "with_defects": 16.2}, "at 200 K": {"pure": 75.2, "with_defects": 20.3}, "at 400 K": {"pure": 30.4, "with_defects": 12.8}, "at 600 K": {"pure": 17.9, "with_defects": 9.36}, "with boundaries that limit free paths to 20 nm, at 300 K": {"pure": 10.4, "with_defects": 6.4}, "with boundaries that limit free paths to 100 nm, at 300 K": {"pure": 20.8, "with_defects": 9.18}, "with boundaries that limit free paths to 1000 nm, at 300 K": {"pure": 34.5, "with_defects": 12.2}}, "below_which_half_of_the_heat_is_carried_by_relaxation_times_at_300_K": {"frequency_THz": {"pure": 2.2}, "free_path_nm": {"pure": 110}}, "mean_scattering_rates_of_phonons_at_300_K_per_ns": {"1.5 THz": {"by_their_mass_alone": 0.29, "in_the_pure_crystal": 13}, "2 THz": {"by_the_defects": 210, "by_their_mass_alone": 1.4, "by_their_bonds_alone": 210, "in_the_pure_crystal": 22}, "3 THz": {"by_their_mass_alone": 11, "in_the_pure_crystal": 77}, "4 THz": {"by_the_defects": 130, "by_their_mass_alone": 8.2, "by_their_bonds_alone": 130}}}, "lowest_resonance": {"frequency_THz": 1.5}, "the_guest's_neighbours": [{"to": "1 O", "distance_Å": 1.77, "stretching_constant_eV_per_Å2": 28.8}, {"to": "3 O", "distance_Å": 1.79, "stretching_constant_eV_per_Å2": 27.1}], "Zn's_neighbours_in_the_pure_crystal": [{"to": "4 O", "distance_Å": 1.97, "stretching_constant_eV_per_Å2": 5.6}], "principal_stiffnesses_against_moving_that_atom_alone_eV_per_Å2": {"Mo": [46.9, 52.2, 52.2], "Zn in the pure crystal": [10.4, 10.9, 10.9]}}}, "structure": {"host": {"cell_in_Å": {"r²SCAN": {"a": 3.241, "c": 5.22}, "HSE06": {"a": 3.255, "c": 5.244}, "PBEsol": {"a": 3.236, "c": 5.225}}, "sites_in_r²SCAN": [["Zn", "2b", 0.3333, 0.6667, -0.0003], ["O", "2b", 0.3333, 0.6667, 0.3793]], "starting_structure": "a measured one from the Crystallography Open Database"}, "the_guest's_place_in_r²SCAN_as_fractions_of_the_cell": [0.334, 0.667, 0.992], "nearby_atoms_in_r²SCAN_in_Å_from_the_guest_with_x_along_a_and_y_in_the_plane_of_a_and_b": [["Mo", 0.0, 0.0, 0.0], ["O", 0.0, 0.0, 1.78], ["O", 1.48, -0.85, -0.52], ["O", 0.0, 1.71, -0.52], ["O", -1.48, -0.86, -0.52], ["O", 0.0, 0.0, -3.08], ["Zn", 1.65, -3.01, 0.09], ["Zn", -3.43, 0.08, 0.09], ["Zn", -1.64, -3.01, 0.09], ["Zn", -1.79, 2.93, 0.09], ["Zn", 3.43, 0.08, 0.09], ["Zn", 1.79, 2.93, 0.09], ["Zn", 1.67, -0.97, -2.88], ["Zn", 0.0, 1.92, -2.88], ["Zn", -1.67, -0.97, -2.87], ["Zn", 1.82, -1.05, 2.79], ["Zn", 0.0, 2.1, 2.79], ["Zn", -1.82, -1.05, 2.79]]}, "notes": {"on all the methods": ["These values are for this defect alone, spread at random, with no clusters or precipitates. The higher concentrations may be far more than the crystal can dissolve.", "A charged defect comes with free carriers or with other defects that balance its charge, and their own scattering is left out, as is any heat that carriers conduct. For a shallow dopant, the free carriers can scatter more than the dopant does.", "The charge's pull on the ions is included only within the supercell. In 16 tests in r²SCAN, carrying it on to 11 Å by Coulomb's law typically raised the added resistivity by about 10% (from −4 to +21%), so it's probably a little low here, unless other charges screen that pull. The rates at the lowest frequencies typically rose by half, and at most nearly threefold, while some others fell. In 56 more tests it moved the lowest resonance by over 10% in about a tenth, and at most by a factor of two.", "Spin–orbit coupling is left out.", "In r²SCAN, the added resistivity at 1e20 per cm³ changes by 4.1% without the finest mesh of wavevectors, by relaxation times, and by 18% if the second neighbours' own force constants come from the strain alone. So the change in the bonds reaches far, and some of it probably lies beyond the atoms that were moved.", "The pure crystal's own force constants and scattering rates were calculated once beforehand, in 715 core-hours, which the runs below leave out.", "VASP prints its BRMIX warning once in a charged cell's first, rough run, since that starts from neutral atoms' density. That one is harmless."], "on r²SCAN": ["One distortion of the atoms around the defect is nearly unstable, with 4.8% of its stiffness in the pure crystal. Small errors in the force constants then matter much, so these values are rough."], "on HSE06": ["An atom beside the defect is held so loosely that it would move by 0.19 Å (root mean square) along its softest direction at 300 K, against 0.09 Å in the pure crystal. Harmonic force constants describe that poorly, so these values are rough."], "on PBEsol": ["One distortion of the atoms around the defect is nearly unstable, with 4.1% of its stiffness in the pure crystal. Small errors in the force constants then matter much, so these values are rough."]}, "run_times": ["r²SCAN relaxation in VASP, 5 runs (72 to 192 atoms): 1,255 to 3,549 s each on 32 vCPUs (AMD EPYC).", "r²SCAN relaxation in VASP (72 atoms): 203 s on 16 vCPUs (Intel Xeon).", "r²SCAN force constants in VASP, 2 runs (72 atoms): 1,868 to 3,624 s each on 16 vCPUs (AMD EPYC, Intel Xeon).", "the change in the force constants, and the supercell's stability, 10 runs: 1 to 2 s each on 4 vCPUs (AMD EPYC, Intel Xeon).", "r²SCAN force constants in VASP, 5 runs (192 atoms): 2,408 to 5,851 s each on 32 vCPUs (AMD EPYC, Intel Xeon).", "the T-matrix, and the Boltzmann equation in phono3py, 3 runs: 230 to 392 s each on 16 vCPUs (AMD EPYC).", "the scattering's phase shifts, for any resonances, 3 runs: 54 to 69 s each on 16 vCPUs (AMD EPYC, Intel Xeon).", "HSE06 relaxation in VASP, 2 runs (72 atoms): 265 to 1,605 s each on 32 vCPUs (AMD EPYC, Intel Xeon).", "HSE06 force constants in VASP, 3 runs (72 atoms): 1,517 to 2,371 s each on 32 vCPUs (AMD EPYC, Intel Xeon).", "PBEsol relaxation in VASP (72 atoms): 394 s on 16 vCPUs (Intel Xeon).", "PBEsol force constants in VASP (72 atoms): 920 s on 16 vCPUs (AMD EPYC)."]}